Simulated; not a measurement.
{"formula": "Tb8CoGa3", "space_group": "P6_3mc", "property": "band gap and magnetic moments under pressure", "method": {"name": "r²SCAN, from cells of slightly less and more volume with the shape and atoms relaxed, at 0 K", "program": "our DFT code", "known_error": "In our tests of r²SCAN on nine mostly stiff crystals without moments, the gap's dE/d ln V was on average 1.0 eV from the measured one and its dE/dP 7 meV per GPa, though a soft crystal's error per GPa can be many times that, and those tests say nothing of a magnet's slopes; none of those tests used our PAW files with 4f in the core."}, "notes": ["With 4f held in the core, the band edges are those of the other electrons, and the real crystal may have a 4f level between them.", "The remaining notes are on the crystal's structure and ground state.", "Tb is calculated as trivalent, with its 4f electrons held in the core, so their moment and levels are left out. Its PAW file is pslibrary's, regenerated with an added f projector that was set by agreement with VASP.", "r²SCAN can choose the wrong magnetic order, or give one to a crystal that really has none."], "caution": "Some of these results are doubtful; see the notes after them.", "structure": {"cell": {"a": 10.008, "c": 6.937}, "sites": [["Tb", "2a", 0, 0, 0], ["Tb", "2b", "1/3", "2/3", 0.0994], ["Tb", "6c", 0.1722, 0.8278, 0.7802], ["Tb", "6c", 0.4631, 0.5369, 0.4802], ["Co", "2b", "1/3", "2/3", 0.7132], ["Ga", "6c", 0.1639, 0.8361, 0.2294]], "relaxed_in": "r²SCAN", "starting_structure": "a calculated one from the Materials Project"}, "values": {"gap_slope_with_pressure_meV_per_GPa": -14.9, "gap_slope_with_log_volume_eV": 0.82, "least_direct_gap_slope_with_log_volume_eV": 0.83, "log_moment_slope_with_log_volume": 9.5, "hydrostatic_bulk_modulus_GPa": 55.5}, "ground_state": {"method": "r²SCAN", "program": "our DFT code", "energy_above_hull_meV_per_atom": 0, "band_gap_eV": 0.08, "magnetic_order_without_4f_moments": "antiferromagnetic", "kind_of_order_is_decided_in_this_method": false}, "notes_on_the_results": {"notes": ["With 1% less and more volume (steps of 0.01 in ln V), and the shape and atoms relaxed, in the same magnetic order, the pressure changes by +0.56 and −0.55 GPa, which is a bulk modulus of 55.5 GPa. Each 1% of volume changes a by 0.23% and c by 0.53%.", "The r²SCAN gap changes by −9 meV when squeezed and by +8 meV when stretched, so dE/d ln V is 0.82 eV and dE/dP is −14.9 meV per GPa.", "The gap stays direct, so the least direct gap has nearly the same slope.", "The integral of the spin density's size, which is 0.12 μB per atom, changes by −9.87% when squeezed and by +9.13% when stretched, so d ln m/d ln V is 9.50.", "A slope of under 1 eV in the volume is within the method's error, so even its sign is unsure.", "The remaining notes are on the crystal's structure and ground state.", "The magnetic order is undecided, since the lowest states are too close to rank with confidence. DFT often gives a metal weak moments, outside its 4f shells, that the real one lacks, so this one's may not be real.", "Calculated moments can open a gap as narrow as this crystal's in one that is really a metal, as r²SCAN's do in TaSe₂, though a real gap may also be wider."]}, "run_times": {"this_property": ["Our DFT code, r²SCAN relaxation in a fixed cell, 5 runs (48 atoms, 100 k-points, spin-polarised): from 3.8 min (1 step) to 9.3 min (5 steps) on 16 vCPUs (AMD EPYC), summing to 33 min.", "Our DFT code, r²SCAN single point with band energies, 3 runs (48 atoms, 100 k-points, bands at 46 k-points, spin-polarised): 5.4 to 8.9 min each on 16 vCPUs (AMD EPYC), summing to 22 min.", "Together these used 15 vCPU-hours."]}}